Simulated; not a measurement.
{"material": "amorphous SiO₂/largely crystalline HfO₂ with an oxide layer of 50% Sn and 50% Sr", "family": "dipole layers between amorphous silica and largely crystalline hafnia", "design": {"dopant": "Sr", "codopant": "Sn", "share": 50}, "added_cations_1e14_per_cm2": {"Sn": 3.63, "Sr": 3.63}, "method": "Learned potentials made this structure. NEP89 quenched the two films, and PET-MAD relaxed them, and then, with every mass set to 25 u, melted the middle of the stack at 5000 K, held it at 3200 K for 4.5 ps, cooled it to 1400 K in 9 ps and then to 100 K, and relaxed it. r²SCAN at 500 eV (PAW, Γ point, dipole correction) then relaxed it for up to 12 steps, towards 0.12 eV/Å. Atoms tagged 0 stayed where the potentials put them, and those tagged 2 moved as one body. The undoped stacks' and crystalline oxides' values were calculated beforehand in the DFT code, with the same PAW files. A threshold shift is the vacuum step of a blank, which is the same stack with a layer of HfO₂, less this stack's.", "check_against_measurements": "This method missed its check: for six elements, differences between mean shifts were 0.32 V off, where 0.25 was allowed and predicting no change gives 0.44. That supports a large change's direction, and not its size. The other quantities are unchecked. No measured shift was compared for Sn. Measured with Sr alone, in other stacks: the most negative of five caps of unknown dose (Kirsch et al., Applied Physics Letters, 2008), whose shifts were 0.25 to 0.6 V in size (Sivasubramani et al., VLSI Symposium 2007).", "limits": "There is no silicon channel, gate metal or fixed charge, and the layer was put at the interface by hand. The potentials have no explicit long-range electrostatics. PET-MAD's energies favour large dipoles more than r²SCAN's do, so it probably exaggerates differences between layers. The slab's free faces can set its gap. The melt's height is fixed by an assumed volume for each oxide, which the added thickness mostly repeats.", "note": "This is one small glass. Its step scatters from glass to glass by 0.6 to 1.2 V, depending on the layer, so only the mean of many is a prediction. A state's shares are as the DFT code divides it among the atoms, and another division would give other shares.", "zero_of_the_shifts": "The blank only adds HfO₂ to HfO₂, which should shift nothing, yet its vacuum step lies 0.26 ± 0.05 V from that of the stack with no layer, for an unknown cause. So the zero of these shifts is unsure by about that much, and those from the blank were mostly more negative than the measured ones.", "threshold_shift_of_all_cells_V": {"mean": -0.624, "standard_error": 0.077, "cells": 123, "mean_from_the_stack_with_no_layer": -0.378}, "r2SCAN": {"vacuum_step_hafnia_less_silica_eV": -1.739, "slab_gap_eV": 3.137, "highest_filled_state_shares": {"O": 0.95, "Si": 0.03, "Hf": 0.0, "Sr": 0.01, "Sn": 0.0}, "lowest_empty_state_shares": {"O": 0.57, "Si": 0.03, "Hf": 0.07, "Sr": 0.02, "Sn": 0.31}, "threshold_shift_V": -0.646, "largest_force_left_eV_per_angstrom": 0.21, "dopants": {"Sn": {"effective_coordination_number": 5.41, "oxygen_bond_angstrom": 2.035, "share_of_its_oxygens_on_Si": 0.4, "share_of_its_oxygens_on_Hf": 0.6}, "Sr": {"effective_coordination_number": 4.72, "oxygen_bond_angstrom": 2.538, "share_of_its_oxygens_on_Si": 0.72, "share_of_its_oxygens_on_Hf": 0.33}}, "Si_O_Si_bridges": 39, "oxygens_on_one_Si": 19, "O_O_bonds": 0}, "structure_from_the_learned_potentials": {"cell_angstrom": [10.5, 10.5, 29.0], "elements": "O Si Si Si O O O Si O O O Si Si O Si O Si Si Si O Si O O Si O O O Si Si O O O O O Si O O Si O O Si O O O O Si O O Si O O O O Si O Si O O O Si Si O O Si O O O O O O O O Hf O O Hf O O O O Hf O O Hf Hf O Hf O O O Hf O Hf O O O O O Hf O Hf O O O Hf O O Hf O O Hf Hf O O Hf O O O O Hf Hf O O O O Hf O Hf O O Hf O O O Hf O O O Hf O Hf O O Hf O O O O Sr Sn Sr O Sr O O Sn Sn O O O Sn O O Sr", "tags": "11100011111001000110111001011001110001011000001100101011000001110010000121212211121221122211111221212111221211112122221122111122221211222222112111111111111111111111", "positions_angstrom": [[5.951, 1.006, 10.184], [4.43, 4.11, 11.372], [6.594, 7.111, 9.102], [1.159, 3.825, 5.92], [6.919, 7.622, 5.935], [6.469, 1.469, 6.157], [10.496, 4.046, 9.827], [9.675, 4.48, 12.848], [3.144, 1.591, 14.352], [10.124, 1.313, 9.866], [6.241, 9.833, 12.575], [8.874, 3.632, 6.245], [10.361, 4.846, 8.42], [4.722, 7.474, 15.03], [3.841, 4.795, 5.724], [1.033, 4.197, 7.506], [7.846, 0.888, 6.834], [7.456, 0.484, 10.037], [3.077, 9.406, 10.086], [4.77, 3.497, 5.324], [7.496, 4.673, 10.766], [8.277, 1.238, 11.328], [9.826, 5.164, 16.699], [8.081, 8.376, 6.819], [1.217, 0.791, 8.156], [6.045, 4.358, 11.398], [1.856, 8.238, 7.337], [9.739, 6.838, 16.376], [0.51, 0.034, 9.341], [8.982, 2.022, 6.538], [10.392, 9.069, 8.789], [3.633, 5.168, 12.26], [5.925, 7.757, 10.452], [7.232, 7.634, 12.814], [2.26, 1.358, 7.054], [3.602, 4.779, 7.323], [3.718, 9.927, 8.547], [9.589, 2.691, 10.554], [2.317, 4.683, 5.131], [8.144, 3.338, 10.099], [4.379, 8.585, 16.172], [7.567, 8.204, 8.379], [1.594, 2.268, 5.905], [10.159, 4.002, 5.294], [4.715, 6.122, 5.402], [6.066, 3.047, 6.208], [9.834, 7.18, 18.025], [7.774, 9.453, 10.61], [0.318, 7.854, 7.813], [0.245, 6.421, 8.586], [2.797, 7.849, 10.124], [8.157, 9.908, 6.278], [3.433, 9.74, 15.571], [4.162, 3.597, 8.265], [10.055, 3.013, 12.093], [6.764, 8.59, 11.586], [7.372, 3.883, 5.683], [3.384, 2.216, 7.866], [7.768, 0.681, 8.42], [3.17, 9.232, 7.171], [5.41, 7.195, 6.412], [3.942, 4.126, 9.784], [7.427, 5.83, 9.641], [3.361, 0.871, 15.759], [5.585, 6.609, 7.927], [2.811, 0.039, 6.277], [3.936, 9.924, 11.353], [9.612, 7.793, 6.692], [8.996, 4.578, 7.568], [4.389, 8.449, 6.48], [5.712, 3.369, 7.78], [9.056, 3.963, 14.253], [4.284, 0.048, 23.44], [1.388, 3.672, 18.167], [5.756, 0.049, 22.055], [5.893, 8.954, 18.592], [2.991, 8.805, 23.812], [8.276, 7.047, 21.861], [4.543, 8.563, 20.074], [7.185, 8.944, 20.187], [0.742, 1.678, 18.174], [8.279, 3.548, 21.862], [1.964, 8.793, 20.067], [4.284, 3.548, 23.443], [6.868, 5.301, 22.347], [5.929, 9.058, 16.461], [0.493, 5.454, 18.577], [5.751, 7.049, 22.053], [0.185, 1.798, 23.863], [0.184, 8.799, 23.866], [8.707, 0.068, 19.703], [9.647, 8.875, 20.042], [6.066, 1.772, 17.884], [7.329, 1.96, 16.136], [1.742, 5.651, 20.194], [3.03, 0.049, 21.854], [5.432, 8.797, 23.868], [4.971, 3.452, 18.149], [9.536, 3.548, 23.443], [9.751, 1.965, 19.681], [1.617, 5.302, 22.341], [1.974, 1.278, 19.733], [0.566, 5.255, 12.992], [4.747, 1.456, 16.385], [1.621, 1.8, 22.34], [0.5, 7.051, 22.05], [6.67, 4.841, 16.202], [6.871, 1.798, 22.348], [4.919, 0.34, 18.818], [9.498, 1.028, 14.343], [6.278, 5.201, 18.239], [8.566, 7.281, 19.754], [5.756, 3.549, 22.056], [6.984, 5.08, 20.156], [1.62, 8.801, 22.339], [0.505, 0.05, 22.049], [0.182, 5.3, 23.866], [5.429, 5.3, 23.869], [4.451, 5.795, 18.763], [3.212, 4.444, 17.674], [9.534, 7.049, 23.443], [8.282, 0.042, 21.862], [3.151, 4.447, 15.777], [6.989, 7.145, 18.377], [8.267, 7.167, 15.761], [8.783, 0.56, 16.267], [3.028, 3.551, 21.859], [9.538, 0.046, 23.442], [8.242, 5.301, 23.816], [8.245, 1.801, 23.818], [3.088, 7.131, 19.569], [2.988, 5.304, 23.812], [3.949, 8.273, 17.711], [7.653, 3.515, 18.096], [6.869, 8.799, 22.346], [3.024, 7.058, 21.857], [0.503, 3.551, 22.05], [2.992, 1.801, 23.811], [4.281, 7.05, 23.441], [5.432, 1.798, 23.869], [3.275, 10.285, 19.882], [6.255, 1.772, 13.318], [8.242, 8.798, 23.819], [6.86, 8.036, 14.77], [8.526, 5.165, 11.927], [2.171, 6.26, 17.803], [1.636, 10.186, 10.409], [7.123, 1.798, 20.117], [5.006, 3.376, 14.586], [8.404, 3.468, 19.917], [1.859, 5.877, 10.758], [9.984, 0.083, 17.857], [0.932, 2.522, 14.45], [7.446, 0.038, 18.024], [7.803, 9.801, 14.829], [8.415, 3.794, 16.136], [7.882, 0.669, 13.246], [9.885, 2.359, 16.599], [4.051, 2.652, 11.962], [0.445, 7.334, 15.516], [5.004, 0.936, 11.921], [9.476, 5.255, 19.861], [2.093, 1.22, 16.743], [2.306, 6.356, 14.445]]}, "structure_after_r2SCAN": {"cell_angstrom": [10.5, 10.5, 29.0], "elements": "O Si Si Si O O O Si O O O Si Si O Si O Si Si Si O Si O O Si O O O Si Si O O O O O Si O O Si O O Si O O O O Si O O Si O O O O Si O Si O O O Si Si O O Si O O O O O O O O Hf O O Hf O O O O Hf O O Hf Hf O Hf O O O Hf O Hf O O O O O Hf O Hf O O O Hf O O Hf O O Hf Hf O O Hf O O O O Hf Hf O O O O Hf O Hf O O Hf O O O Hf O O O Hf O Hf O O Hf O O O O Sr Sn Sr O Sr O O Sn Sn O O O Sn O O Sr", "tags": "11100011111001000110111001011001110001011000001100101011000001110010000121212211121221122211111221212111221211112122221122111122221211222222112111111111111111111111", "positions_angstrom": [[5.895, 0.961, 10.303], [4.535, 4.155, 11.334], [6.585, 7.125, 9.085], [1.159, 3.825, 5.92], [6.919, 7.622, 5.935], [6.469, 1.469, 6.157], [10.499, 4.004, 9.791], [9.77, 4.37, 12.723], [3.671, 1.048, 13.762], [10.145, 1.28, 9.812], [6.277, 9.686, 12.669], [8.874, 3.632, 6.245], [10.361, 4.846, 8.42], [5.109, 7.294, 14.855], [3.841, 4.795, 5.724], [1.033, 4.197, 7.506], [7.846, 0.888, 6.834], [7.386, 0.505, 10.009], [3.101, 9.392, 10.076], [4.77, 3.497, 5.324], [7.588, 4.706, 10.711], [8.306, 1.298, 11.195], [10.331, 5.098, 16.234], [8.081, 8.376, 6.819], [1.217, 0.791, 8.156], [6.167, 4.419, 11.469], [1.856, 8.238, 7.337], [10.162, 6.781, 15.991], [0.53, 0.011, 9.331], [8.982, 2.022, 6.538], [10.392, 9.069, 8.789], [3.749, 5.257, 12.176], [5.892, 7.795, 10.402], [7.424, 7.515, 12.572], [2.26, 1.358, 7.054], [3.602, 4.779, 7.323], [3.718, 9.927, 8.547], [9.548, 2.629, 10.465], [2.317, 4.683, 5.131], [8.133, 3.351, 10.008], [4.774, 8.438, 15.955], [7.567, 8.204, 8.379], [1.594, 2.268, 5.905], [10.159, 4.002, 5.294], [4.715, 6.122, 5.402], [6.066, 3.047, 6.208], [10.293, 7.059, 17.645], [7.774, 9.502, 10.617], [0.318, 7.854, 7.813], [0.245, 6.421, 8.586], [2.79, 7.84, 10.059], [8.157, 9.908, 6.278], [3.797, 9.579, 15.412], [4.162, 3.597, 8.265], [10.111, 2.913, 11.977], [6.778, 8.578, 11.531], [7.372, 3.883, 5.683], [3.384, 2.216, 7.866], [7.768, 0.681, 8.42], [3.17, 9.232, 7.171], [5.41, 7.195, 6.412], [4.018, 4.178, 9.766], [7.428, 5.857, 9.61], [3.823, 0.708, 15.331], [5.585, 6.609, 7.927], [2.811, 0.039, 6.277], [3.964, 9.865, 11.345], [9.612, 7.793, 6.692], [8.996, 4.578, 7.568], [4.389, 8.449, 6.48], [5.712, 3.369, 7.78], [8.77, 3.926, 13.928], [4.826, -0.039, 23.08], [1.875, 3.583, 17.74], [6.298, -0.038, 21.695], [6.416, 8.854, 18.297], [3.533, 8.718, 23.452], [8.818, 6.96, 21.501], [5.086, 8.462, 19.788], [7.734, 8.871, 19.843], [1.257, 1.592, 17.661], [8.821, 3.461, 21.502], [2.479, 8.684, 19.744], [4.826, 3.461, 23.083], [7.41, 5.214, 21.987], [6.31, 8.982, 16.18], [1.018, 5.371, 18.16], [6.293, 6.962, 21.693], [0.727, 1.711, 23.503], [0.726, 8.712, 23.506], [9.242, -0.016, 19.329], [10.178, 8.784, 19.647], [6.497, 1.651, 17.485], [7.77, 1.865, 15.826], [2.243, 5.562, 19.803], [3.572, -0.038, 21.494], [5.974, 8.71, 23.508], [5.476, 3.326, 17.884], [10.078, 3.461, 23.083], [10.33, 1.871, 19.265], [2.159, 5.216, 21.981], [2.57, 1.119, 19.102], [0.722, 4.958, 13.038], [5.126, 1.371, 16.021], [2.163, 1.713, 21.98], [1.042, 6.965, 21.69], [7.14, 4.82, 16.013], [7.413, 1.711, 21.988], [5.448, 0.223, 18.482], [9.813, 0.969, 13.966], [6.761, 5.106, 17.992], [9.093, 7.184, 19.398], [6.298, 3.462, 21.696], [7.551, 5.001, 19.848], [2.162, 8.714, 21.979], [1.047, -0.037, 21.69], [0.724, 5.213, 23.506], [5.971, 5.213, 23.509], [4.929, 5.677, 18.442], [3.741, 4.308, 17.316], [10.076, 6.962, 23.083], [8.824, -0.045, 21.502], [3.806, 4.304, 15.436], [7.483, 7.049, 18.074], [8.676, 7.086, 15.416], [9.247, 0.471, 15.919], [3.57, 3.464, 21.499], [10.08, -0.041, 23.082], [8.784, 5.214, 23.456], [8.787, 1.714, 23.458], [3.605, 7.03, 19.238], [3.53, 5.218, 23.452], [4.39, 8.178, 17.507], [8.154, 3.416, 17.791], [7.411, 8.712, 21.986], [3.566, 6.971, 21.497], [1.045, 3.464, 21.69], [3.534, 1.715, 23.452], [4.823, 6.964, 23.081], [5.974, 1.711, 23.509], [3.804, 10.152, 19.523], [6.439, 1.716, 13.237], [8.784, 8.711, 23.459], [7.211, 7.967, 14.51], [8.766, 5.19, 11.729], [2.697, 6.138, 17.379], [1.658, 10.182, 10.413], [7.708, 1.692, 19.794], [5.831, 3.769, 14.209], [8.987, 3.354, 19.565], [1.931, 5.845, 10.666], [10.505, -0.007, 17.442], [1.443, 2.22, 13.729], [7.953, -0.063, 17.674], [8.212, 9.703, 14.563], [8.876, 3.71, 15.879], [8.049, 0.642, 13.086], [10.341, 2.293, 16.186], [4.161, 2.716, 11.924], [0.84, 7.369, 15.158], [4.942, 0.868, 12.114], [10.025, 5.139, 19.474], [2.461, 1.259, 16.039], [2.686, 6.198, 14.279]]}, "run_times": ["melt and quench of 2 cells with the learned potential PET-MAD, 64 runs (164 atoms): 2,154 to 6,388 s each on 4 vCPUs (AMD EPYC, Intel Xeon).", "r²SCAN relaxation, 127 runs (164 atoms): 113 to 1,072 s each on 16 vCPUs (AMD EPYC, Intel Xeon).", "HSE06 single point, 3 runs (164 atoms): 432 to 1,224 s each on 16 vCPUs (AMD EPYC, Intel Xeon)."]}